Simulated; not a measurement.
{"formula": "CrBr3", "space_group": "R-3", "property": "the electronic and static permittivities, Born charges and optical vibrations at Γ", "method": {"name": "the dielectric response, starting from the crystal as relaxed in HSE06+D3", "program": "our DFT code", "run_in": "HSE06+D3", "as_run": ["Our DFT code calculated the response to a field and the vibrations at Γ by perturbation theory in HSE06+D3, for the relaxed crystal, in its magnetic order. The force constants come from a coarser k-mesh than usual, on which soft polar vibrations come out too soft."], "by_quantity": ["birefringence: HSE06+D3, of the electrons alone, at long wavelengths; in size", "refractive index: HSE06+D3, of the electrons alone, at long wavelengths"], "in_general": "Perturbation theory gives the electronic permittivity and, except in most magnets, the Born charges. Where it can't take the ground state's functional, another stands in. Harmonic vibrations give the ions' part. Against measurements, r²SCAN's electronic permittivity was typically 5% off (HSE06's 2%), at worst 31% high or 66% low, and the top frequency 3%. Across 120 crystals, r²SCAN's static permittivity was typically 4% off below 20, and 21% above. Our DFT code gives the electrons' response and force constants. A repeat uses VASP. Our own scripts take slopes where runs give only forces or Berry phases, impose symmetry and sum rules, find the modes, and apply Gonze and Lee's formulas.", "caveats": ["It is sometimes given in P3, a subgroup of this structure's R-3."]}, "notes": ["Our DFT code calculated the response to a field and the vibrations at Γ by perturbation theory in HSE06+D3, for the relaxed crystal, in its magnetic order. The force constants come from a coarser k-mesh than usual, on which soft polar vibrations come out too soft."], "caution": "Some of these results are doubtful; see the notes after them.", "structure": {"cell": {"a": 6.262, "c": 17.997}, "sites": [["Cr", "6c", 0, 0, 0.1664], ["Br", "18f", -0.0167, 0.3177, 0.0876]], "relaxed_in": "HSE06+D3", "starting_structure": "a measured one from the Crystallography Open Database"}, "values": {"electronic_permittivity": 4.61, "static_permittivity": 5.7, "refractive_index": 2.146, "birefringence": 0.249, "lowest_optical_vibration_at_Γ_in_cm⁻¹": 76, "highest_vibration_at_Γ_without_the_longitudinal_shift_in_cm⁻¹": 319, "highest_vibration_at_Γ_with_the_longitudinal_shift_in_cm⁻¹": 328}, "notes_on_the_results": {"notes": ["Electronic permittivity ε∞, with the ions held: 4.96 in the plane of a and b and 3.91 along c, with a mean of 4.61. Well below the gap and above the vibrations, the mean gives a refractive index of 2.146, and the birefringence is 0.249, with the lower index for a field along c.", "Born charges in e, as means over directions: Cr +2.44 (principal values +1.42, +2.94 and +2.94), Br −0.81 (principal values −1.55, −0.78 and −0.10).", "Static permittivity, with the ions free and the cell held: 6.50 in the plane of a and b and 4.17 along c, with a mean of 5.73. Of the 1.12 that the ions add to the mean, 0.95 comes from the vibration at 267 cm⁻¹ (kinetic energy 78% Cr and 22% Br). The polar vibrations' mean frequency, weighted by what each adds and taken over inverse squares, is 255 cm⁻¹. That leaves out those under 164 cm⁻¹, which together add only 0.01.", "Optical vibrations at Γ, without the longitudinal shift, in cm⁻¹: 76 (×2), 89*, 111, 117* (×2), 122, 145 (×2), 155 (×2), 164* (×2), 188*, 189, 249, 267* (×2), 289 (×2), 319*. Those marked * are infrared-active. The lowest one's kinetic energy is 100% Br, and the highest one's 79% Cr and 21% Br. With the field that a long polar wave brings, the highest frequency in any direction is 328 cm⁻¹."], "on_the_method": {"caveats": ["D3's coefficients change steeply with this crystal's size, which may have given it a false cell, energy, modulus or magnetic order."]}}, "run_times": {"this_calculation": ["Our DFT code, HSE06+D3 DFPT Γ-point phonons with their ground state (8 atoms, 25 k-points, spin-polarised): 10 min on 32 vCPUs (Intel Xeon).", "Our DFT code, HSE06 single point (8 atoms, 25 k-points, spin-polarised): 16 s on 16 vCPUs (Intel Xeon).", "Our DFT code, HSE06 DFPT permittivity and Born charges with their ground state (8 atoms, 25 k-points, 72-point k-mesh for the field's response in a reduced basis, 600-point k-mesh for the sum of the electric susceptibility, 2×2×2 k-mesh for the exact exchange in that response, spin-polarised): 31 min on 32 vCPUs (AMD EPYC).", "Together these used 22 vCPU-hours."]}}